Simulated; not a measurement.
{"series": "Interstitial H in the middle of the oxide, for monoclinic HfO₂ between electrodes, by the electrode", "what_changes": "the electrode", "about": "These values are gathered from the members' own records, and the series may have further members that aren't given here. A pair of members is compared in the methods that have both. The methods disagree on it if two put it in opposite orders, each by more than any stated margin, and it's otherwise too close to tell if one is within that margin. Signs are counted likewise. A percentage is null where the mean size is within the margin. Agreement between methods doesn't show that they're right.", "quantities": [{"quantity": "the formation energy at the electrode's Fermi level, with atoms from their elements, in eV", "methods_and_checks": ["Plane-wave PAW DFT, with waves that fade out about a cutoff of 510 eV and end at 561, a shifted 2×2×1 k-mesh and 0.2 eV of Gaussian smearing, extrapolated to none. The meta-GGA r²SCAN relaxed all the atoms, and so did the screened hybrid HSE06 for a defect that was put over 3.5 Å into the oxide. The other values, with the meta-GGA LAK's and the GGA PBEsol's, are single points on r²SCAN's structures. Each functional's last run had a search for lower electronic states, and a free spin unless a note says otherwise. A hybrid gives the oxide the widest gap of these, and is the least suited to the metal. Against 10 measured barriers for electrons, in stacks with stoichiometric interfaces, HSE06 was 1.34 eV off on average (42% of their size), mostly too low. That failed our check, as it did no better between like cases than predicting no change. Against 8 measured barriers for electrons, in stacks with oxidised interfaces, HSE06 was 0.80 eV off on average (25% of their size), mostly too low. That failed our check, as it did no better between like cases than predicting no change. A defect's shift of the barrier had the measured sign in 9 of 9 cases in HSE06, as a median over sites, though 7 of those medians were under 0.1 eV. No formation energy or size of a shift was checked. The members also differ in their sites' own bonding. Each stack has its own density, of 6 to 11 × 10¹³ defects per cm², and no energy is corrected to a lone defect."], "members": [{"member": "Mo(110) with 5.6 more O per nm², on the oxide's (010) face, 10.4 Å from the electrode's outer plane at interface 2, in the monoclinic HfO₂", "note": "Its charge state is −1 in HSE06, LAK and r²SCAN. In HSE06 charge +1 is only 0.01 eV higher.", "HSE06": 1.45, "LAK": 1.5, "r²SCAN": 1.38}, {"member": "Mo(110), on the oxide's (010) face, 10.2 Å from the electrode's outer plane at interface 1, in the monoclinic HfO₂", "note": "Its charge state is −1 in HSE06, LAK and r²SCAN.", "HSE06": 1.3, "LAK": 1.34, "r²SCAN": 1.23}, {"member": "Pt(111), on the oxide's (010) face, 8.8 Å from the electrode's outer plane at interface 2, in the monoclinic HfO₂", "note": "Its charge state is +1 in HSE06, LAK and r²SCAN. With a free spin HSE06 makes a false magnet of this electrode (0.34 μB on its average atom), so its values here have no spin. With a free spin LAK makes a false magnet of this electrode (0.29 μB on its average atom), so its values here have no spin.", "HSE06": 0.54, "LAK": 0.67, "r²SCAN": 0.65}, {"member": "TaC(001), on the oxide's (001) face, 9.1 Å from the electrode's outer plane at interface 1, in the monoclinic HfO₂", "note": "Its charge state is −1 in HSE06, LAK and r²SCAN. The electrode has drawn O outwards, so that the oxide's outer layers are rebuilt and have O vacancies of their own. ", "HSE06": 0.72, "LAK": 0.6, "r²SCAN": 0.64}, {"member": "TaN(001), on the oxide's (001) face, 8.6 Å from the electrode's outer plane at interface 1, in the monoclinic HfO₂", "note": "In HSE06 charge +1 is only 0.05 eV higher. In r²SCAN charge +1 is only 0.10 eV higher. The clean oxide has filled states of its own in its gap, 0.5 eV under the Fermi level in r²SCAN. The electrode has drawn O outwards, so that the oxide's outer layers are rebuilt and have O vacancies of their own. ", "HSE06": 0.19, "LAK": 0.08, "r²SCAN": 0.12}, {"member": "TiN(001) with 3.7 more O per nm², on the oxide's (010) face, 10.9 Å from the electrode's outer plane at interface 1, in the monoclinic HfO₂", "note": "Its charge state is +1 in HSE06, LAK and r²SCAN. In HSE06 and r²SCAN the bonding also changed over 5 Å from the defect (N21–Hf278, N116–Hf130, Hf130–O149 and O258–Hf278), which is particular to this model, and the bands' shifts include that dipole. ", "HSE06": 1.18, "LAK": 1.17, "r²SCAN": 1.02}, {"member": "TiN(001) with 7.5 more O per nm², on the oxide's (010) face, 10.9 Å from the electrode's outer plane at interface 1, in the monoclinic HfO₂", "note": "Its charge state is +1 in HSE06, LAK and r²SCAN.", "HSE06": 0.95, "LAK": 1.05, "r²SCAN": 0.89}, {"member": "TiN(001), on the oxide's (010) face, 10.4 Å from the electrode's outer plane at interface 2, in the monoclinic HfO₂", "note": "Its charge state is −1 in HSE06, LAK and r²SCAN. The clean oxide has filled states of its own in its gap, 0.6 eV under the Fermi level in r²SCAN. The electrode has drawn O outwards, so that the oxide's outer layers are rebuilt and have O vacancies of their own. ", "HSE06": 0.8, "LAK": 0.9, "r²SCAN": 0.84}, {"member": "TiN(111), on the oxide's (001) face, 8.2 Å from the electrode's outer plane at interface 1, in the monoclinic HfO₂", "LAK": 0.62, "r²SCAN": 0.54}, {"member": "Ti₃AlC(001), on the oxide's (001) face, 8.5 Å from the electrode's outer plane at interface 1, in the monoclinic HfO₂", "note": "Its charge state is −1 in HSE06, LAK and r²SCAN. With a free spin HSE06 makes a false magnet of this electrode (0.12 μB on its average atom), so its values here have no spin. In LAK the spins of far atoms differ from the clean stack's, which adds noise to that energy.", "HSE06": 0.48, "LAK": 0.55, "r²SCAN": 0.48}, {"member": "W(110) with 5.6 more O per nm², on the oxide's (010) face, 10.4 Å from the electrode's outer plane at interface 1, in the monoclinic HfO₂", "note": "Its charge state is +1 in HSE06 and −1 in LAK and r²SCAN. In LAK charge +1 is only 0.06 eV higher. In r²SCAN charge +1 is only 0.06 eV higher.", "HSE06": 1.4, "LAK": 1.53, "r²SCAN": 1.43}, {"member": "W(110), on the oxide's (010) face, 10.2 Å from the electrode's outer plane at interface 2, in the monoclinic HfO₂", "note": "Its charge state is +1 in HSE06 and −1 in LAK and r²SCAN. In LAK charge +1 is only 0.07 eV higher.", "HSE06": 1.38, "LAK": 1.54, "r²SCAN": 1.41}], "agreement": {"margin": 0.05, "all methods": {"on_each_member's_sign": {"agree": 12, "disagree": 0}, "on_each_pair's_order": {"agree": 58, "disagree": 1, "too_close_to_tell": 7}}, "r²SCAN against LAK": {"on_each_member's_sign": {"agree": 12, "disagree": 0}, "on_each_pair's_order": {"agree": 58, "disagree": 0, "too_close_to_tell": 8}, "mean_difference": -0.0767, "mean_absolute_difference_as_percent_of_the_mean_size": 9.4, "mean_absolute_difference_in_changes_between_members_as_percent_of_their_mean_size": 14.1}, "HSE06 against LAK": {"on_each_member's_sign": {"agree": 11, "disagree": 0}, "on_each_pair's_order": {"agree": 50, "disagree": 1, "too_close_to_tell": 4}, "mean_difference": -0.0491, "mean_absolute_difference_as_percent_of_the_mean_size": 9.3, "mean_absolute_difference_in_changes_between_members_as_percent_of_their_mean_size": 19.0}}}]}